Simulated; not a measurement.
{"formula": "YAg5S4", "space_group": "Immm", "property": "band gap", "method": {"name": "HSE06, without phonons or spin–orbit coupling, but for the values that name the coupling", "program": "dft", "known_error": "In our tests on 80 compounds of Cu or Ag, HSE06 missed the measured gap by 0.35 eV on average, and was usually too narrow."}, "notes": ["Coordinates of k are in the reciprocal axes of the conventional cell."], "structure": {"cell": {"a": 4.021, "b": 7.359, "c": 14.221}, "sites": [["Ag", "2a", 0, 0, 0], ["Ag", "8l", 0, 0.2612, 0.3214], ["Y", "2d", 0.5, 0, 0.5], ["S", "4h", 0, 0.2583, 0.5], ["S", "4j", 0.5, 0, 0.3062]], "relaxed_in": "r²SCAN", "starting_structure": "a calculated one from the Alexandria database"}, "values": {"band_gap_eV": 1.1, "gap_type": "indirect", "valence_top_at": "zone-boundary point k = (0, 0, 1)", "conduction_bottom_at": "Γ", "least_direct_gap_eV": 1.21, "least_direct_gap_at": "Γ", "band_gap_with_spin_orbit_eV": 1.09}, "ground_state": {"method": "r²SCAN", "program": "dft", "energy_above_hull_meV_per_atom": 63, "band_gap_eV": 0.57, "magnetic_order": "none"}, "notes_on_the_results": {"notes": ["The gap with spin–orbit coupling is HSE06's, less the 0.01 eV that the coupling takes from the gap in r²SCAN on this structure."]}, "run_times": {"this_property": ["HSE06 single point with band energies (10 atoms, 80 k-points, bands at 2 k-points): 28 s on 16 vCPUs (AMD EPYC).", "r²SCAN+SOC single point with band energies (10 atoms, 64 k-points, with a search for the band edges over many further k-points): 13 s on 16 vCPUs (AMD EPYC).", "Together these used 11 vCPU-minutes.", "Of these, the runs added for a study of the band edges with spin–orbit coupling (methods run: r²SCAN+SOC) used 3.5 vCPU-minutes.", "A calculation may also rest on runs that weren't added for it."]}}